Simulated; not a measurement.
{"material": "amorphous Bi₅₈Nb₄₂ oxide", "nominal_atomic_percent": {"Bi": 19.86, "Nb": 14.38, "O": 65.75}, "how_its_cells_were_made": "The learned potential PET-MAD-S 1.6 cooled 6 melts of about 99 atoms (starting temperature 3700 to 4300 K) at 81 to 94 K/ps, with its pressure corrected to DFT's, to 45% of their starting temperature, and then to 300 K in a few ps. VASP, in r²SCAN+rVV10 without spin, then relaxed each glass's atoms and volume at 0 K. Springs kept the hot anions from pairing. So fast a quench leaves more disorder than a real glass has, and the composition may really crystallise or unmix.", "cells": 6, "density": {"method": "The volume that VASP's r²SCAN+rVV10 gave after the learned potential's quench.", "known_error": "It was 4% from the measured density (root mean square) in 45 oxide glasses and dense films.", "g_per_cm3": 6.89}, "thermal_conductivity": {"method": "Calculated by the harmonic theory of Allen and Feldman, in r²SCAN+rVV10 without spin, by our plane-wave PAW DFT code. That relaxed each cell's atoms again at its volume, to 0.003 eV/Å, and found its force constants by perturbation theory, at 500 eV and Γ. They were interpolated to 4×4×4 wavevectors, with the long-ranged forces of the Born charges. A mode's diffusivity sums its couplings to the others by the heat flux, and we gave that sum's delta function a Gaussian's standard deviation of 0.92 to 0.94 meV, which is four spacings of the lower half of the modes. The modes have Bose–Einstein statistics, and the structure is frozen at every temperature. Anharmonicity, the long free paths of sound waves, any electrons' heat and a film's interfaces are left out.", "known_error": "It usually reads low, and it failed its check on films. For about 55 bulk oxide glasses at room temperature, it gave a median 0.8 of the measured value, and 0.65 to 1.1 for eight in ten. About a quarter of those were measured as diffusivities, which we multiplied by our own heat capacities. For 19 oxide and nitride films the median was 0.8 too, but that range was 0.5 to 1.6, and it predicted the changes between one laboratory's films no better than assuming none. In–Zn and In–Ga–Zn oxides read 0.45 to 0.75, and no oxide of Hf or Zr could be checked. Other temperatures are nearly unchecked, and the cold values can be much lower still, as Si₃N₄'s was at 100 K.", "numerical_tests": "In tests on three to fourteen oxide cells each, other k-points, a higher cutoff or HSE06 moved the value at 300 K by under 2%. Twice the atoms moved Al₂O₃'s by 2%, and SiO₂'s by −1 ± 8%. VASP's force constants, with our own sum, agreed within 3% in two cells.", "cautions": ["Some of these results are doubtful; see the notes after them."], "at_300_k_w_per_m_k": 0.574, "its_standard_error_over_the_cells": 0.02, "by_cell_at_300_k_w_per_m_k": {"1": 0.582, "2": 0.641, "3": 0.546, "4": 0.613, "5": 0.545, "6": 0.517}, "thermal_diffusivity_at_300_k_mm2_per_s": 0.275, "by_temperature_w_per_m_k": {"100 K": 0.297, "150 K": 0.401, "200 K": 0.478, "250 K": 0.534, "300 K": 0.574, "400 K": 0.624, "500 K": 0.653, "600 K": 0.67}, "notes_on_the_results": {"cautions": ["In cell 4, some interpolated modes away from Γ are imaginary, and are left out."]}}, "minimum_thermal_conductivity": {"method": "Cahill and Pohl's formula, for comparison, with the speeds of sound from Voigt's averages of VASP's r²SCAN+rVV10 elastic constants. For those a learned potential proposed how the ions follow a strain.", "known_error": "For about 75 oxides and nitrides, the value at 300 K was a median 1.0 times the measured one, and 0.7 to 1.6 for eight in ten. Such cells' Young's moduli average about a fifth under the measured ones, so the speeds are probably a tenth low.", "longitudinal_and_transverse_speeds_km_per_s": [3.34, 1.85], "at_300_k_w_per_m_k": 0.6, "at_high_temperature_w_per_m_k": 0.62}, "thermodynamics": {"method": "Our harmonic sums over the same r²SCAN+rVV10 modes of our DFT code, at constant volume.", "known_error": "They weren't checked against measurements. They leave out anharmonicity, expansion, the glass transition and the configurational entropy.", "heat_capacity_j_per_g_k": {"100 K": 0.15, "150 K": 0.207, "200 K": 0.25, "250 K": 0.281, "300 K": 0.303, "400 K": 0.331, "500 K": 0.347, "600 K": 0.357}, "vibrational_entropy_at_300_k_j_per_k_and_mole_of_atoms": 24.7, "zero_point_energy_mev_per_atom": 59.9}, "vibrations": {"method": "Our sums over the same harmonic r²SCAN+rVV10 modes and Allen–Feldman diffusivities of our DFT code, with the cells pooled. A participation ratio is 1 where all atoms share a mode's energy equally.", "known_error": "They weren't checked against measurements. In four cells of various glasses, VASP's wavenumbers agreed within about 5 cm⁻¹ (root mean square). So small a cell describes the lowest band poorly, and overstates a localised mode's participation ratio.", "columns": ["per cent of the modes", "their mean diffusivity in mm²/s", "per cent of the conductivity at 300 K", "their mean participation ratio at Γ", "per cent of the infrared intensity at Γ, by the Born charges of every cell"], "by_wavenumber_per_cm": {"0 to 50": [5.6, 0.437, 11.2, 0.19, 0.6], "50 to 100": [12.4, 0.274, 15.4, 0.22, 2.5], "100 to 150": [9.8, 0.24, 10.5, 0.35, 5.5], "150 to 200": [9.0, 0.251, 9.8, 0.4, 5.5], "200 to 250": [8.4, 0.268, 9.4, 0.37, 6.2], "250 to 300": [7.5, 0.275, 8.2, 0.35, 7.5], "300 to 350": [7.4, 0.283, 7.8, 0.34, 9.3], "350 to 400": [6.8, 0.272, 6.5, 0.3, 7.7], "400 to 450": [5.9, 0.239, 4.6, 0.25, 7.2], "450 to 500": [4.8, 0.227, 3.3, 0.22, 8.0], "500 to 550": [4.5, 0.237, 3.0, 0.19, 8.5], "550 to 600": [4.1, 0.28, 2.9, 0.2, 9.2], "600 to 650": [3.7, 0.313, 2.6, 0.23, 8.7], "650 to 700": [2.8, 0.372, 2.1, 0.24, 6.7], "700 to 750": [2.1, 0.382, 1.4, 0.22, 2.6], "750 to 800": [2.1, 0.196, 0.7, 0.15, 2.0], "800 to 850": [2.1, 0.097, 0.3, 0.08, 1.6], "850 to 900": [0.9, 0.04, 0.0, 0.05, 0.6]}}, "dielectric_response": {"method": "Perturbation theory in r²SCAN+rVV10 by our DFT code, on a shifted 2×2×2 mesh, with the ions' part from the harmonic modes at Γ. One soft mode can dominate that part in a cell, so these are medians over every cell.", "known_error": "These weren't themselves checked against measurements. In 356 oxide cells both constants were a median 2% above those of a method in VASP, whose static constant erred by about 25% against measured oxides. That one was 1.6 to 1.8 times too high for five of nine films with much La or Zr, and only 0.4 to 0.6 of the four highest measured constants, those of Nb₂O₅, SrTa₂O₆, LaLuO₃ and a bismuth borate.", "electronic_dielectric_constant": 4.95, "static_dielectric_constant": 32.6, "mean_born_charges_e": {"Bi": 4.38, "Nb": 5.85, "O": -2.59}}, "run_times": ["r²SCAN+rVV10 relaxation, perturbation theory with a field and Allen–Feldman sums in our DFT code, 6 runs (99 to 100 atoms): 654 to 1,067 s each on 16 vCPUs (AMD EPYC)."]}